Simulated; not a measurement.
{"title": "The residual resistivity of NiAl (CsCl type) with Pt on sites of Ni, 6.1 for each 100 of all its sites, which is 12% of its Ni sites", "composition, at.%": {"Ni": 43.9, "Al": 50.0, "Pt": 6.1}, "the perfect crystal": "NiAl (CsCl type), Pm-3m (221)", "series": ["The residual resistivity of NiAl (CsCl type) with Pt on sites of Ni", "The residual resistivity of NiAl (CsCl type) with defects, about 6 for each 100 of all the crystal's sites", "The residual resistivity of aluminides with Pt on sites of the other element, about 6 for each 100 of all the crystal's sites"], "method": "The Kubo–Greenwood formula, summed by our own script on the levels and velocities of plane-wave PAW DFT in VASP 6.6.1, in r²SCAN, PBEsol and LDA, all on structures that PBEsol relaxed at 400 eV on 2×2×2 k-points. Each method has one self-consistent run on each cell, on 8 other inequivalent k-points, at 400 eV, with a Gaussian smearing of 0.1 eV and the PBE PAW datasets Al, Ni and Pt. These cells have no spin, since PBEsol, begun with parallel moments, had kept none over 0.15 μB by the end of its relaxation, though its iterations can lose weak ones. A periodic cell conducts perfectly by itself, so each one's conductivity, as a mean over directions, was summed with an added scattering rate η of 0.1 to 0.5 eV (a Lorentzian's half width), and fitted to 1/(ρ + aη) + cη. The result is the cells' mean ρ, and the extrapolation is our own. The atoms are at rest, so it leaves out phonons, as well as grain boundaries, surfaces, spin–orbit coupling and localisation beyond the cell.", "structures found by": "Three supercells of different shapes each had 106 Ni and 106 Al sites. In each, 13 random Ni atoms were replaced by Pt. Each cell was shaken and relaxed on the learned potential PET-MAD, and PBEsol then relaxed its atoms and its cell. The disorder is frozen in, and wasn't annealed. We didn't calculate whether the crystal would hold so much, or would hold it in this form, so a real film may instead have other defects, clusters or a second phase.", "our tests": "We compared about 680 of our results with about 3 defects for each 100 sites, in PBEsol, with the dilute limit by another method and program, which they needn't match exactly. In hosts with ample carriers, about 530 defects with no spin gave a median of 0.99 times that limit, with four fifths between 0.78 and 1.22 times, and all between 0.3 and 2.5. Another 70 weak scatterers, whose limit is under 5 µΩ·cm, gave 0.8 to 2.3 times, and 34 that were run with spin 0.2 to 1.9. In semimetals and other hosts with few carriers, 46 gave 0.1 to 3.3 times. That leaves out the cases that we call unresolved and ten whose guests lay in another place, and no larger amount was compared. The functionals share these errors, so their spread is no bound on them.", "lab check": "This method narrowly passed its lab check on crystals. r²SCAN (or PBEsol, for three with moments) was off by a factor of 1.32 on average, where our limit for passing is 1.35, against the measured residual resistivities of 21 crystals with 2 to 26% of vacancies or solutes. It gave 0.6 to 1.3 times the measured value, but 3.5 times for one nitride whose perfect crystal is unstable. It put in the right order all ten pairs that differ only in amount, and whose measured values differ by over 20%. None had interstitials or exchanged atoms, and none was of NiAl, TiN, Ru, Mo, Rh or Ir.", "doubts": ["Spin–orbit coupling, which these values lack, raised the resistivity of a lone defect of their sort by 26% in our other runs."], "results": {"r²SCAN": {"the residual resistivity, in µΩ·cm": 5.4, "the same from each cell alone, µΩ·cm": [5.3, 5.7, 5.1], "the same from η of 0.2 to 0.6 eV, µΩ·cm": 6.1, "the same for the perfect crystal, which should give zero, µΩ·cm": 0.3, "states at the Fermi level, per eV and atom": 0.38, "the perfect crystal's states there": 0.38}, "PBEsol": {"the residual resistivity, in µΩ·cm": 5.2, "the same from each cell alone, µΩ·cm": [5.0, 5.5, 5.3], "the same from η of 0.2 to 0.6 eV, µΩ·cm": 6.0, "the same for the perfect crystal, which should give zero, µΩ·cm": 0.3, "states at the Fermi level, per eV and atom": 0.38, "the perfect crystal's states there": 0.39}, "LDA": {"the residual resistivity, in µΩ·cm": 5.2, "the same from each cell alone, µΩ·cm": [4.9, 5.4, 5.3], "the same from η of 0.2 to 0.6 eV, µΩ·cm": 5.9, "the same for the perfect crystal, which should give zero, µΩ·cm": 0.3, "states at the Fermi level, per eV and atom": 0.38, "the perfect crystal's states there": 0.39}}, "the methods' range, as % of their mean": 4, "the resistivity over the number of defects for each 100 of all the sites, µΩ·cm": {"r²SCAN": 0.88, "PBEsol": 0.85, "LDA": 0.85}, "each element's rough share of the states at the Fermi level within the atoms' spheres, in r²SCAN, %": {"Ni": 83, "Al": 9, "Pt": 9}, "the relaxed cells, in PBEsol": {"density, g/cm³": 7.05, "the perfect crystal's density, g/cm³": 6.1, "swelling over the perfect crystal with as many sites, % by volume (unsure by 0.5 points or more)": 3.4, "the largest principal strain of any cell against the perfect crystal, at equal volumes, % (unsure by up to 2 points)": 0.2, "rms move of the atoms from their sites, Å": 0.06, "shortest and typical distance from an atom of the first element to the nearest of the second, Å": {"Pt–Pt": [2.89, 3.68], "Pt–Ni": [2.81, 2.85], "Pt–Al": [2.51, 2.54], "Ni–Ni": [2.79, 2.85], "Ni–Al": [2.42, 2.46], "Al–Al": [2.71, 2.81]}}, "the first cell": {"vectors, Å": [[-0.001, -11.574, 5.78], [2.881, -5.781, -11.548], [14.457, 2.898, 2.897]], "atoms, Å": [["Al", 4.31, -10.11, -7.18], ["Al", 4.27, -15.98, -4.29], ["Al", 4.29, -12.96, -4.29], ["Al", 4.29, -12.97, -1.51], ["Al", 4.32, -10.1, -4.33], ["Al", 4.37, -10.15, -1.5], ["Al", 4.34, -10.21, 1.45], ["Al", 4.34, -10.23, 4.36], ["Al", 4.26, -7.28, -7.26], ["Al", 4.28, -7.27, -4.31], ["Al", 4.41, -7.22, -1.53], ["Al", 4.36, -7.17, 1.51], ["Al", 4.35, -7.13, 4.37], ["Al", 4.24, -4.35, -7.31], ["Al", 4.25, -4.35, -4.27], ["Al", 4.39, -4.29, -1.49], ["Al", 4.38, -4.3, 1.51], ["Al", 7.24, -10.1, -7.19], ["Al", 4.3, -12.99, 1.47], ["Al", 4.35, -1.47, -1.43], ["Al", 4.35, -1.48, 1.46], ["Al", 7.27, -15.96, -4.27], ["Al", 7.23, -13.01, -4.32], ["Al", 7.24, -13.02, -1.46], ["Al", 7.21, -10.06, -4.37], ["Al", 7.19, -10.06, -1.41], ["Al", 7.23, -10.11, 1.35], ["Al", 7.24, -10.13, 4.45], ["Al", 7.28, -7.28, -7.26], ["Al", 7.29, -7.27, -4.3], ["Al", 7.23, -7.22, -1.44], ["Al", 7.27, -7.18, 1.42], ["Al", 7.29, -7.18, 4.39], ["Al", 10.17, -13.05, -4.36], ["Al", 7.32, -4.35, -7.3], ["Al", 7.27, -4.4, -4.32], ["Al", 7.19, -4.38, -1.41], ["Al", 7.25, -4.34, 1.45], ["Al", 10.14, -10.1, -7.21], ["Al", 7.21, -12.97, 1.39], ["Al", 7.16, -1.47, -1.37], ["Al", 7.25, -1.47, 1.45], ["Al", 10.15, -7.24, -7.21], ["Al", 7.25, 1.44, 1.45], ["Al", 10.17, -13.07, -1.41], ["Al", 10.18, -10.05, -4.36], ["Al", 10.17, -10.05, -1.39], ["Al", 10.15, -10.06, 1.41], ["Al", 10.16, -10.07, 4.38], ["Al", 10.13, -7.23, -4.32], ["Al", 10.13, -7.22, -1.43], ["Al", 10.12, -7.22, 1.46], ["Al", 10.11, -7.21, 4.33], ["Al", 12.96, -12.95, -4.34], ["Al", 10.14, -4.35, -7.22], ["Al", 10.16, -4.39, -4.37], ["Al", 10.16, -4.38, -1.41], ["Al", 10.12, -4.34, 1.45], ["Al", 10.12, -4.33, 4.34], ["Al", 10.19, -1.45, -4.41], ["Al", 10.2, -1.46, -1.37], ["Al", 10.12, -1.46, 1.45], ["Al", 13.01, -7.24, -7.22], ["Al", 10.08, 1.39, 1.42], ["Al", 12.96, -12.97, -1.39], ["Al", 13.0, -10.11, -4.29], ["Al", 13.0, -10.11, -1.43], ["Al", 12.96, -10.15, 1.42], ["Al", 12.95, -10.16, 4.36], ["Al", 13.0, -7.23, -4.31], ["Al", 13.0, -7.21, -1.43], ["Al", 12.97, -7.17, 1.43], ["Al", 12.91, -7.21, 4.34], ["Al", 13.0, -7.23, 7.26], ["Al", 12.96, -4.41, -7.17], ["Al", 13.0, -4.34, -4.31], ["Al", 12.99, -4.33, -1.45], ["Al", 13.01, -4.33, 1.46], ["Al", 12.96, -4.29, 4.3], ["Al", 15.83, -10.07, -4.24], ["Al", 13.0, -1.44, -4.32], ["Al", 13.0, -1.44, -1.46], ["Al", 12.96, -1.49, 1.41], ["Al", 12.94, -1.49, 4.38], ["Al", 13.0, 1.44, 1.37], ["Al", 15.85, -4.36, -7.11], ["Al", 15.91, -12.98, -1.39], ["Al", 15.87, -10.11, -1.43], ["Al", 15.92, -10.16, 1.41], ["Al", 1.47, -13.07, 1.47], ["Al", 15.86, -7.23, -4.29], ["Al", 15.87, -7.21, -1.43], ["Al", 1.41, -10.11, -1.53], ["Al", 1.49, -10.16, 1.51], ["Al", 1.43, -10.23, 4.36], ["Al", 15.85, -4.34, -4.3], ["Al", 15.87, -4.33, -1.45], ["Al", 1.34, -7.22, -1.51], ["Al", 1.42, -7.16, 1.5], ["Al", 4.33, -12.91, -7.18], ["Al", 15.87, -1.44, -4.32], ["Al", 1.43, -4.34, -4.36], ["Al", 1.42, -4.33, -1.55], ["Al", 1.43, -4.33, 1.55], ["Al", 1.47, -1.43, -1.46], ["Al", 4.36, -7.22, -10.05], ["Ni", 17.28, -8.65, -5.72], ["Ni", 17.3, -2.93, -8.62], ["Ni", 2.88, -14.45, -5.76], ["Ni", 2.87, -14.45, -2.91], ["Ni", 2.86, -11.54, -5.75], ["Ni", 2.83, -11.53, -2.91], ["Ni", 2.88, -11.58, -0.04], ["Ni", 2.89, -11.6, 2.91], ["Ni", 2.83, -8.7, -8.63], ["Ni", 2.85, -8.68, -5.77], ["Ni", 2.86, -8.67, -2.9], ["Ni", 2.91, -8.66, 2.94], ["Ni", 2.82, -5.82, -8.65], ["Ni", 2.86, -5.79, -5.79], ["Ni", 2.87, -5.81, -2.9], ["Ni", 2.91, -5.75, 2.94], ["Ni", 2.88, -2.9, -5.79], ["Ni", 2.88, -2.88, -2.88], ["Ni", 2.89, -2.9, 0.01], ["Ni", 2.91, -0.04, 0.04], ["Ni", 5.76, -14.48, -2.9], ["Ni", 5.77, -11.52, -5.73], ["Ni", 5.81, -11.55, -2.91], ["Ni", 5.76, -11.57, -0.05], ["Ni", 5.81, -11.6, 2.9], ["Ni", 5.78, -8.69, -8.63], ["Ni", 5.76, -8.65, -5.79], ["Ni", 5.79, -8.67, -2.92], ["Ni", 5.75, -8.62, 0.01], ["Ni", 5.78, -8.67, 5.8], ["Ni", 5.79, -5.8, -8.64], ["Ni", 5.8, -5.79, -2.92], ["Ni", 5.77, -5.78, 0.02], ["Ni", 5.83, -5.75, 2.92], ["Ni", 5.8, -2.89, -2.92], ["Ni", 5.79, -2.92, 0.04], ["Ni", 5.84, -2.9, 2.9], ["Ni", 5.79, -0.02, 0.05], ["Ni", 8.72, -14.45, -2.9], ["Ni", 8.7, -11.53, -5.75], ["Ni", 8.71, -11.56, -0.03], ["Ni", 8.7, -8.66, -5.78], ["Ni", 8.7, -8.68, -2.86], ["Ni", 8.68, -8.64, 0.0], ["Ni", 8.67, -8.67, 2.9], ["Ni", 8.71, -8.68, 5.79], ["Ni", 8.72, -5.83, -8.67], ["Ni", 8.7, -5.81, -5.8], ["Ni", 8.7, -5.8, -2.87], ["Ni", 8.69, -5.78, -0.01], ["Ni", 8.68, -5.77, 2.9], ["Ni", 8.69, -2.91, -5.79], ["Ni", 8.68, -2.91, 0.0], ["Ni", 8.69, -2.9, 2.89], ["Ni", 8.68, -0.04, 0.01], ["Ni", 11.58, -14.48, -2.88], ["Ni", 11.57, -11.52, -5.76], ["Ni", 11.55, -11.54, -2.87], ["Ni", 11.55, -11.54, 0.0], ["Ni", 11.54, -11.57, 2.89], ["Ni", 11.59, -8.65, -5.77], ["Ni", 11.57, -8.65, -2.86], ["Ni", 11.59, -8.63, 0.02], ["Ni", 11.56, -8.67, 2.87], ["Ni", 11.54, -8.64, 5.8], ["Ni", 11.56, -5.81, -8.66], ["Ni", 11.58, -5.83, -5.76], ["Ni", 11.56, -5.79, -2.88], ["Ni", 11.57, -5.77, 0.01], ["Ni", 11.54, -5.77, 2.89], ["Ni", 11.54, -5.75, 5.81], ["Ni", 11.6, -2.93, -5.77], ["Ni", 11.56, -2.9, -2.9], ["Ni", 11.57, -2.93, 0.01], ["Ni", 11.53, -2.89, 2.88], ["Ni", 11.56, -0.01, 0.02], ["Ni", 11.55, -0.01, 2.89], ["Ni", 14.42, -11.57, -2.85], ["Ni", 14.44, -11.56, 0.01], ["Ni", 14.44, -11.56, 2.89], ["Ni", 14.42, -8.69, -5.74], ["Ni", 14.42, -8.65, -2.85], ["Ni", 14.42, -8.68, 0.0], ["Ni", 14.42, -8.69, 5.77], ["Ni", 14.43, -5.81, -5.73], ["Ni", 14.43, -5.78, -2.87], ["Ni", 14.42, -5.76, -0.03], ["Ni", 14.45, -5.77, 2.92], ["Ni", 14.42, -2.87, -5.75], ["Ni", 14.43, -2.89, -2.88], ["Ni", 14.42, -2.88, -0.03], ["Ni", 14.44, -2.86, 2.9], ["Ni", 14.43, -0.01, -0.03], ["Pt", 2.89, -8.68, 0.0], ["Pt", 2.89, -5.73, -0.03], ["Pt", 5.76, -14.49, -5.76], ["Pt", 5.81, -8.69, 2.93], ["Pt", 5.76, -5.82, -5.81], ["Pt", 5.74, -2.91, -5.8], ["Pt", 8.72, -11.52, -2.89], ["Pt", 8.69, -11.54, 2.91], ["Pt", 8.69, -2.9, -2.88], ["Pt", 14.41, -14.48, -2.85], ["Pt", 14.45, -8.67, 2.9], ["Pt", 14.44, -5.76, 5.81], ["Pt", 14.44, -0.01, 2.91]]}, "run_times": ["relaxations with the learned potential PET-MAD, and not DFT, 4 runs (212 atoms): 19 to 32 s each on 4 vCPUs (AMD EPYC).", "PBEsol test for moments, in VASP, 4 runs (212 atoms): 1,815 to 2,600 s each on 32 vCPUs (AMD EPYC).", "PBEsol relaxation, in VASP, 4 runs (212 atoms): 535 to 1,723 s each on 32 vCPUs (AMD EPYC, Intel Xeon).", "r²SCAN single point with optical matrix elements, in VASP, 6 runs (212 atoms): 2,444 to 4,125 s each on 32 vCPUs (AMD EPYC, Intel Xeon).", "PBEsol single point with optical matrix elements, in VASP, 6 runs (212 atoms): 1,692 to 2,958 s each on 32 vCPUs (AMD EPYC, Intel Xeon).", "LDA single point with optical matrix elements, in VASP, 6 runs (212 atoms): 1,559 to 3,003 s each on 32 vCPUs (AMD EPYC)."]}